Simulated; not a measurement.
{"formula": "HfWCr4", "space_group": "F-43m", "property": "plasma frequency and Fermi velocity", "method": {"name": "r²SCAN", "program": "The DFT code and BoltzTraP2 26.3.1", "known_error": "In our tests on 28 metals, its plasma frequencies missed the measured ones by 13% in the median and were mostly too high, most of all in the magnets Fe and FeSn, at 1.7 and 2.6 times the measured."}, "notes": ["BoltzTraP2 interpolated the bands from 104 irreducible k-points. The sums over the Fermi surface are at 300 K, without spin–orbit coupling. The plasma frequency is Drude's, unscreened. All electrons are taken to have one mean free path λ, which isn't calculated. Correlations that make electrons heavier are left out.", "The remaining notes are on the crystal's structure and ground state.", "r²SCAN puts the magnetic metals Cr, Fe and Co too low in energy beside many of their compounds, so one that has been made can seem unstable, most of all where that element is among its competing phases."], "values": {"plasma_frequency_eV": 4.09, "rms_fermi_velocity_1e5_m_per_s": 3.24, "resistivity_times_mean_free_path_1e-16_ohm_m2": 10.4}, "structure": {"cell": {"a": 6.903}, "sites": [["Hf", "4a", 0, 0, 0], ["W", "4c", 0.25, 0.25, 0.25], ["Cr", "16e", 0.6244, 0.6244, 0.6244]], "relaxed_in": "r²SCAN", "starting_structure": "a calculated one from the Alexandria database"}, "ground_state": {"method": "r²SCAN", "program": "dft", "energy_above_hull_meV_per_atom": 213, "magnetic_order": "none"}, "notes_on_the_results": {"notes": ["On their own k-mesh, these sums have 0.83 states per eV and atom at the Fermi level."]}, "run_times": {"this_property": ["r²SCAN single point with band energies, 3 runs (6 atoms, 8×8×8 k-mesh): from 10 s (bands at 45 k-points) to 33 s (bands at 320 k-points) on 4 vCPUs (AMD EPYC), summing to 56 s.", "BoltzTraP2, band interpolation and Boltzmann transport, 2 runs (6 atoms, 5 bands): 8 s (45 irreducible k-points) and 9 s (104 irreducible k-points) on 4 vCPUs (AMD EPYC).", "Together these used 4.9 vCPU-minutes."]}}